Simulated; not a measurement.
{"formula": "CuScHfS4", "space_group": "Imma", "property": "point defect", "of": {"defect": "Hf on Sc's site"}, "method": {"name": "HSE06 supercell at one k-point, with the atoms held where r²SCAN left them after a search in PBEsol, and corrected for its size", "program": "VASP 6.6.1, with our DFT code for the band gap and the permittivities, and pydefect 0.10.1 for the correction"}, "notes": ["Only the nearest neighbours are listed, so longer bonds may be left out.", "A shallow level's depth isn't the hybrid's own, since the model takes its mass and permittivity from the study in r²SCAN.", "The remaining notes are on the crystal's structure and ground state.", "r²SCAN puts Cu's and Ag's filled d levels too high, so such a compound's gap is typically 0.6 to 1.1 eV too narrow, and can close."], "caution": "Some of these results are doubtful; see the notes after them.", "structure": {"cell": {"a": 7.343, "b": 7.343, "c": 10.401}, "sites": [["Cu", "4e", 0, 0.25, 0.6202], ["Sc", "4a", 0, 0, 0], ["Hf", "4c", 0.25, 0.25, 0.25], ["S", "8h", 0, 0.0076, 0.2493], ["S", "8i", 0.2442, 0.25, 0.0066]], "relaxed_in": "r²SCAN", "starting_structure": "a calculated one from the Alexandria database"}, "values": {"host_band_gap_eV": 0.9, "stable_charges": [1, 0], "further_charges_may_be_stable": true, "transition_levels": [{"charges": "+1/0", "above_valence_band_eV": 0.9, "below_conduction_band_eV": 0.0, "kind": "shallow donor"}]}, "ground_state": {"method": "r²SCAN", "program": "our DFT code", "energy_above_hull_meV_per_atom": 0, "magnetic_order": "none"}, "notes_on_the_results": {"notes": ["Charges from +1 to −1 were calculated, in a supercell of 56 atoms whose images lie 10.4 Å apart. There, at one mean-value k-point, away from Γ, VASP relaxed ten defect structures with PBEsol, and then, with r²SCAN, the best at each charge that the defect held. A relaxation stops, often at its first step in the second functional, once it is predicted to gain under 4 meV more in the first or 8 meV in the second, and that gain is counted. One that runs out of steps may have up to 50 meV left. The size correction (after Kumagai and Oba) uses a static permittivity of 18 to 27 by axis, from our DFT code's perturbation theory with r²SCAN. That functional gives this crystal a direct gap of only 0.18 eV, so the permittivity is a rough one, from a coarse k-mesh that avoids the points of high symmetry.", "VASP then ran HSE06 on two of the defect's structures and on the perfect cell, with the atoms held. Those are the states that were stable in r²SCAN or might become so, with any other spin that lay lowest in PBEsol but that neither of the two could hold, and the hybrid hasn't tested any other charge. The valence-band top is the perfect cell's highest level, moved by r²SCAN's step from its k-point to the true top, and the gap of 0.9 eV is HSE06's by our DFT code. These values leave out spin–orbit coupling, which hardly changes the ground state's gap.", "As the Fermi level rises through the gap, the defect's charge goes from +1 to 0. (+1/0) is shallow: no deeper state of its electron was found, and a hydrogen-like model with a calculated band mass of 0.22 free-electron masses binds it by under 0.01 eV. No negative state was found to be stable in the gap.", "Counting from the valence-band top, the study from r²SCAN's energies, in the same gap, has (+1/0) shallow, under 0.01 eV from the conduction-band bottom by a hydrogen-like model.", "At a charge of +1, it has 6 S at 2.54 Å, where Sc had 6 S at 2.57 to 2.59 Å.", "In HSE06 some of the charge is in a band at a charge of 0, so that state is left out.", "Where Hf has a partly filled d or f shell, its levels are less sure, since its structures and spins come from semilocal functionals, and a hybrid too can misplace such a shell. At a charge of −1 the extra electrons spread widely from each of the search's usual starting structures that settled in PBEsol, whose conduction band lies too low. So four distorted starting structures were relaxed again at a k-point where that band lies 0.60 eV higher. None gave a settled structure with those electrons localised in the gap. A DX centre isn't ruled out.", "These further numbers aren't settled. A state at a charge of 0 isn't counted, since some of the charge is in a band. If it is counted, then by HSE06's own states, at +1 and 0, (+1/0) lies 0.37 eV inside the conduction band. The energy of so spread an electron depends on the cell. At its one k-point, the perfect crystal's lowest empty level lies 0.59 eV above the conduction-band bottom, and the electron gains up to 0.12 eV by exchange with itself."], "on_the_method": {"known_error": "This sort of defect wasn't checked systematically, but donors' levels deeper than 0.1 eV were 0.3 eV from measured ones on average, and anion vacancies' 0.5 eV."}}, "run_times": {"this_property": ["Our DFT code, r²SCAN single point (14 atoms, 3×3×3 k-mesh): 8 s on 4 vCPUs (Intel Xeon).", "Our DFT code, HSE06 single point, 2 runs (14 atoms, 4×4×4 k-mesh): 56 to 70 s each on 16 vCPUs (Intel Xeon).", "Our DFT code, HSE06 single point with band energies (14 atoms, 4×4×4 k-mesh, bands at 4 k-points): 2.4 min on 16 vCPUs (Intel Xeon).", "Our DFT code, r²SCAN single point with band energies (14 atoms, 4×4×4 k-mesh, bands at 4 k-points): 14 s on 4 vCPUs (Intel Xeon).", "Our DFT code, r²SCAN DFPT permittivity and Born charges with their ground state (14 atoms, 3×3×3 k-mesh): 2.5 min on 16 vCPUs (Intel Xeon).", "Our DFT code, r²SCAN DFPT Γ-point phonons with their ground state (14 atoms, 3×3×3 k-mesh): 11 min on 16 vCPUs (Intel Xeon).", "pydefect, finite-size charge corrections, 10 runs: 1 to 2 s each on 4 vCPUs (AMD EPYC), summing to 17 s.", "Its runs, timed or not, include those on the perfect crystal, and the semilocal search for the defect's structures."]}}